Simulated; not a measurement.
{"formula": "HfMnCo2Ir2Al2", "space_group": "P-4m2", "property": "relaxed structure and formation energy", "method": {"name": "r²SCAN", "program": "dft", "known_error": "On magnetic metals in our tests, it missed measured formation enthalpies by 0.08 eV per atom and volumes by 2% on average. Its competing phases and elements may have used any of our builds. Put on one zero, their energies agreed within 0.13 meV per atom in nine of ten, but about one magnetic run in fifty ended in another state."}, "notes": ["A learned potential took the relaxation's first steps, and DFT finished it. No distortion of lower symmetry was looked for, except any that an order of spins or orbitals brings, so the crystal may be unstable against one.", "The values with spin–orbit coupling rest on a further run, with no atom moved and the spins started along c. All the others leave it out.", "The hull is built from a list of measured and predicted phases of these elements, in the same method. Most of those were relaxed by a learned potential and then loosely by DFT, which in a few left the potential's cell as it was.", "In our tests the cohesive energies of 22 transition metals missed by 0.4 eV per atom on average, and a compound carries its elements' errors in proportion.", "The states at the Fermi level are averaged over about 0.1 eV.", "A label such as Al1 counts that element's sites, in the structure's order.", "Our list of phases has no other structure of this formula, so none was compared.", "r²SCAN puts the magnetic metals Cr, Fe and Co too low in energy beside many of their compounds, so one that has been made can seem unstable, most of all where that element is among its competing phases. In our tests, the formation energies of CoSb, Co₂P, Zr₂Co, HfCo₂, FeGe, FeSi and Cr₃Si lay about 0.1 to 0.2 eV per atom above measured ones, but those of Pt's alloys with Cr or Fe (CrPt₃, FePt, FePt₃ and Fe₃Pt) lay about as far below.", "r²SCAN can give a metal moments that are too large, or that the real one lacks, and can choose the wrong order."], "structure": {"cell": {"a": 4.237, "c": 6.127}, "sites": [["Hf", "1a", 0, 0, 0], ["Mn", "1c", 0.5, 0.5, 0.5], ["Co", "2g", 0, 0.5, 0.2638], ["Ir", "2g", 0, 0.5, 0.7398], ["Al", "1b", 0.5, 0.5, 0], ["Al", "1d", 0, 0, 0.5]], "relaxed_in": "r²SCAN", "before_relaxation": {"source": "a calculated one from the Open Quantum Materials Database", "space_group": "P-4m2", "cell": {"a": 4.242, "c": 6.139}, "sites": [["Hf", "1a", 0, 0, 0], ["Mn", "1c", 0.5, 0.5, 0.5], ["Co", "2g", 0, 0.5, 0.2639], ["Ir", "2g", 0, 0.5, 0.7395], ["Al", "1b", 0.5, 0.5, 0], ["Al", "1d", 0, 0, 0.5]]}}, "values": {"formation_energy_eV_per_atom": -0.741, "energy_above_hull_meV_per_atom": 0, "cohesive_energy_eV_per_atom": 5.8, "band_gap_eV": 0.0, "states_at_fermi_level_per_eV_per_atom": 0.18, "unenhanced_sommerfeld_coefficient_mJ_per_K2_per_mol_of_atoms": 0.42, "density_g_per_cm3": 11.92, "volume_Å3_per_atom": 13.75, "magnetic_order": "ferromagnetic", "kind_of_order_is_decided_in_this_method": true, "net_moment_μB_per_formula_unit": 5.03, "formation_energy_with_spin_orbit_eV_per_atom": -0.737, "band_gap_with_spin_orbit_eV": 0.0, "states_at_fermi_level_with_spin_orbit_per_eV_per_atom": 0.18, "dimensions_of_bonding": 3, "is_polar": false, "nearest_neighbours_Å": {"Co–Al": 2.57, "Mn–Co": 2.57, "Ir–Al": 2.58, "Mn–Ir": 2.58, "Hf–Ir": 2.65}, "neighbours": {"Hf": "4 Ir at 2.65 Å, 4 Co at 2.66 Å and 6 Al (4 at 3.00 and 2 at 3.06 Å)", "Mn": "4 Co at 2.57 Å, 4 Ir at 2.58 Å and 6 Al (4 at 3.00 and 2 at 3.06 Å)", "Co": "2 Mn at 2.57 Å, 4 Al (2 at 2.57 and 2 at 2.66 Å), 2 Hf at 2.66 Å and 5 Ir (1 at 2.92 and 4 at 3.00 Å)", "Ir": "2 Mn at 2.58 Å, 4 Al (2 at 2.58 and 2 at 2.65 Å), 2 Hf at 2.65 Å and 5 Co (1 at 2.92 and 4 at 3.00 Å)", "Al1": "4 Ir at 2.65 Å, 4 Co at 2.66 Å, 4 Hf at 3.00 Å and 2 Mn at 3.06 Å", "Al2": "4 Co at 2.57 Å, 4 Ir at 2.58 Å, 4 Mn at 3.00 Å and 2 Hf at 3.06 Å"}, "lowest_mixture_of_other_formulas": [{"formula": "HfCoIrAl", "space_group": "F-43m", "share_of_atoms": 0.444, "formation_energy_eV_per_atom": -0.865, "structure_is_from": "OQMD"}, {"formula": "CoIr5Al6", "space_group": "Cmmm", "share_of_atoms": 0.167, "formation_energy_eV_per_atom": -0.97, "structure_is_from": "Alexandria"}, {"formula": "HfIr5Al4", "space_group": "P4/mmm", "share_of_atoms": 0.139, "formation_energy_eV_per_atom": -1.054, "structure_is_from": "Alexandria"}, {"formula": "MnCo2", "space_group": "Cmmm", "share_of_atoms": 0.125, "formation_energy_eV_per_atom": -0.151, "structure_is_from": "our own calculations"}, {"formula": "Mn2Co", "space_group": "I4/mmm", "share_of_atoms": 0.125, "formation_energy_eV_per_atom": -0.227, "structure_is_from": "our own calculations"}], "energy_above_that_mixture_meV_per_atom": -1}, "notes_on_the_results": {"notes": ["The formation energy is relative to hcp Hf, antiferromagnetic δ-Mn (lower in r²SCAN than its usual form), ferromagnetic fcc Co (lower in r²SCAN than its usual form), fcc Ir and fcc Al.", "Its electrons could fill whole bands, but these overlap the next by at least 0.89 eV."]}, "run_times": {"relaxation_and_ground_state": ["The learned potential PET-OMat, first guess at the structure, which DFT may not use (8 atoms): 9 s on 4 vCPUs (AMD EPYC).", "r²SCAN single point, 8 runs (spin-polarised): from 19 s (8 atoms, 96 k-points) to 51 s (8 atoms, 810 k-points) on 4 vCPUs (Intel Xeon), summing to 3.8 min.", "r²SCAN single point, 6 runs (16 atoms, spin-polarised): from 16 s (150 k-points, light settings) to 23 s (384 k-points) on 16 vCPUs, summing to 1.8 min.", "r²SCAN relaxation, 4 runs (spin-polarised): from 27 s (16 atoms, 243 k-points, 6 steps) to 68 s (16 atoms, 384 k-points, 4 steps) on 16 vCPUs, summing to 2.9 min.", "r²SCAN single point with band energies (8 atoms, 810 k-points, bands at 193 k-points, spin-polarised): 22 s on 16 vCPUs (AMD EPYC).", "r²SCAN single point with band energies (8 atoms, 810 k-points, bands at 13 k-points, spin-polarised): 40 s on 4 vCPUs (Intel Xeon).", "r²SCAN single point with density of states (8 atoms, 245 k-points, 1,960-point k-mesh for the density of states, spin-polarised): 29 s on 16 vCPUs (Intel Xeon).", "r²SCAN+SOC single point with density of states (8 atoms, 245 k-points, 1,960-point k-mesh for the density of states): 39 s on 16 vCPUs (AMD EPYC).", "Together these used 2.0 vCPU-hours."]}}